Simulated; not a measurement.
{"series": "TiF4* + AlCl2* → AlCl2F* + TiF3*, on the clean faces of conductors", "what_changes": "the face", "about": "These values are gathered from the members' own records, and the series may have further members that aren't given here. A pair of members is compared in the methods that have both. The methods disagree on it if two put it in opposite orders, each by more than any stated margin, and it's otherwise too close to tell if one is within that margin. Signs are counted likewise. A percentage is null where the mean size is within the margin. Agreement between methods doesn't show that they're right.", "quantities": [{"quantity": "the reaction's energy, in eV", "methods_and_checks": ["Plane-wave PAW DFT. rev-vdW-DF2 made the structures and vibrations, from starts that learned potentials proposed, and r²SCAN+rVV10, optB88-vdW and RPBE are single points on those structures. optB88-vdW is close kin to rev-vdW-DF2, so their agreement shows little, and RPBE has no dispersion, so it binds large fragments too weakly. A star marks what is adsorbed. Each fragment is alone in its cell on a clean face, where a film that grows is crowded and rough. Energies are electronic, with no zero-point energy unless they say so. Against 9 binding energies of H, O and small molecules on Ru, Rh and Ir, derived from measurements, the mean absolute error was 0.33 eV (29% of the mean size) in rev-vdW-DF2, 0.49 (43%) in r²SCAN+rVV10, 0.33 (29%) in optB88-vdW and 0.29 (25%) in RPBE. In rev-vdW-DF2, all of them were too strong. RPBE's error is mostly that of NH₃ and two alkanes, which it binds too weakly or not at all. In rev-vdW-DF2, 7 differences between them of over 0.2 eV (0.61 on average) were 25% off, and 100% had the right sign. So rev-vdW-DF2 missed our pass mark (0.2 eV and 25%, with differences under 50% off and 85% right in sign). Trends between faces are barely tested. No measured case had a halogen, a precursor or a large ligand, or was on Mo or a compound. In all 26 whole reactions that were checked against tabulated enthalpies (of metal halides, carbonyls and RuO₄), all four methods put the way from the gaseous precursor to the film too far uphill, by a mean 1.6 to 1.9 eV a molecule (47% to 57% of the mean size). Their spread doesn't show this error, and how it's shared among the steps is unknown."], "members": [{"member": "Al₃Ti(110)", "note": "TiF3* has a moment in r²SCAN+rVV10 that differs from rev-vdW-DF2's by over 2 μB, so that energy may include the slab's own magnetism.", "rev-vdW-DF2": 0.41, "r²SCAN+rVV10": 0.3, "optB88-vdW": 0.39, "RPBE": 0.35}, {"member": "γ-TiAl(110)", "note": "TiF3* has a moment, but r²SCAN+rVV10 would make the whole slab a magnet. So that method ran without spin, and its energy includes rev-vdW-DF2's change with spin, of -0.01 eV. TiF3* has a moment in RPBE that differs from rev-vdW-DF2's by over 2 μB, so that energy may include the slab's own magnetism.", "rev-vdW-DF2": 0.47, "r²SCAN+rVV10": 0.52, "optB88-vdW": 0.46, "RPBE": 0.41}], "agreement": {"margin": 0.05, "all methods but RPBE": {"on_each_member's_sign": {"agree": 2, "disagree": 0}, "on_each_pair's_order": {"agree": 1, "disagree": 0}}, "all methods": {"on_each_member's_sign": {"agree": 2, "disagree": 0}, "on_each_pair's_order": {"agree": 1, "disagree": 0}}, "r²SCAN+rVV10 against rev-vdW-DF2": {"on_each_member's_sign": {"agree": 2, "disagree": 0}, "on_each_pair's_order": {"agree": 1, "disagree": 0}, "mean_difference": -0.03, "mean_absolute_difference_as_percent_of_the_mean_size": 18.2, "mean_absolute_difference_in_changes_between_members_as_percent_of_their_mean_size": 266.7}, "optB88-vdW against rev-vdW-DF2": {"on_each_member's_sign": {"agree": 2, "disagree": 0}, "on_each_pair's_order": {"agree": 1, "disagree": 0}, "mean_difference": -0.015, "mean_absolute_difference_as_percent_of_the_mean_size": 3.4, "mean_absolute_difference_in_changes_between_members_as_percent_of_their_mean_size": 16.7}, "RPBE against rev-vdW-DF2": {"on_each_member's_sign": {"agree": 2, "disagree": 0}, "on_each_pair's_order": {"agree": 1, "disagree": 0}, "mean_difference": -0.06, "mean_absolute_difference_as_percent_of_the_mean_size": 13.6, "mean_absolute_difference_in_changes_between_members_as_percent_of_their_mean_size": 0.0}}}, {"quantity": "the barrier, as the rise from the reactants to the highest of them, the top and the products, in eV", "methods_and_checks": ["Plane-wave PAW DFT. rev-vdW-DF2 made the structures and vibrations, from starts that learned potentials proposed, and r²SCAN+rVV10, optB88-vdW and RPBE are single points on those structures. optB88-vdW is close kin to rev-vdW-DF2, so their agreement shows little, and RPBE has no dispersion, so it binds large fragments too weakly. A star marks what is adsorbed. Each fragment is alone in its cell on a clean face, where a film that grows is crowded and rough. Energies are electronic, with no zero-point energy unless they say so. Against 15 barriers of small molecules on Ru, Rh, Ir and NiAl, derived from measurements (three are those of functionals that match molecular beams, one of them RPBE), the mean absolute error was 0.41 eV (46% of the mean size) in rev-vdW-DF2, 0.50 (55%) in r²SCAN+rVV10, 0.35 (39%) in optB88-vdW and 0.16 (18%) in RPBE. On average rev-vdW-DF2 put the 7 from the gas 0.56 eV (77%) too low, the 5 splittings on the surface 0.29 eV (31%) too low and the 3 recombinations 0.28 eV (22%) too high. In rev-vdW-DF2, 29 differences between them of over 0.2 eV (0.87 on average) were 58% off, and 86% had the right sign. So rev-vdW-DF2 missed our pass mark (0.2 eV and 25%, with differences under 50% off and 85% right in sign). RPBE met it. Trends between faces are barely tested. No measured case had a halogen, a precursor or a large ligand, or was on Mo or a silicide. In all 26 whole reactions that were checked against tabulated enthalpies (of metal halides, carbonyls and RuO₄), all four methods put the way from the gaseous precursor to the film too far uphill, by a mean 1.6 to 1.9 eV a molecule (47% to 57% of the mean size). Their spread doesn't show this error, and how it's shared among the steps is unknown."], "members": [{"member": "Al₃Ti(110)", "note": "TiF3* has a moment in r²SCAN+rVV10 that differs from rev-vdW-DF2's by over 2 μB, so that energy may include the slab's own magnetism.", "rev-vdW-DF2": 0.59, "r²SCAN+rVV10": 0.62, "optB88-vdW": 0.58, "RPBE": 0.62}, {"member": "γ-TiAl(110)", "note": "TiF3* has a moment, but r²SCAN+rVV10 would make the whole slab a magnet. So that method ran without spin, and its energy includes rev-vdW-DF2's change with spin, of -0.01 eV. TiF3* has a moment in RPBE that differs from rev-vdW-DF2's by over 2 μB, so that energy may include the slab's own magnetism.", "rev-vdW-DF2": 0.55, "r²SCAN+rVV10": 0.57, "optB88-vdW": 0.53, "RPBE": 0.59}], "agreement": {"margin": 0.05, "all methods but RPBE": {"on_each_member's_sign": {"agree": 2, "disagree": 0}, "on_each_pair's_order": {"agree": 0, "disagree": 0, "too_close_to_tell": 1}}, "all methods": {"on_each_member's_sign": {"agree": 2, "disagree": 0}, "on_each_pair's_order": {"agree": 0, "disagree": 0, "too_close_to_tell": 1}}, "r²SCAN+rVV10 against rev-vdW-DF2": {"on_each_member's_sign": {"agree": 2, "disagree": 0}, "on_each_pair's_order": {"agree": 0, "disagree": 0, "too_close_to_tell": 1}, "mean_difference": 0.025, "mean_absolute_difference_as_percent_of_the_mean_size": 4.4, "mean_absolute_difference_in_changes_between_members_as_percent_of_their_mean_size": null}, "optB88-vdW against rev-vdW-DF2": {"on_each_member's_sign": {"agree": 2, "disagree": 0}, "on_each_pair's_order": {"agree": 0, "disagree": 0, "too_close_to_tell": 1}, "mean_difference": -0.015, "mean_absolute_difference_as_percent_of_the_mean_size": 2.6, "mean_absolute_difference_in_changes_between_members_as_percent_of_their_mean_size": null}, "RPBE against rev-vdW-DF2": {"on_each_member's_sign": {"agree": 2, "disagree": 0}, "on_each_pair's_order": {"agree": 0, "disagree": 0, "too_close_to_tell": 1}, "mean_difference": 0.035, "mean_absolute_difference_as_percent_of_the_mean_size": 6.1, "mean_absolute_difference_in_changes_between_members_as_percent_of_their_mean_size": null}}}]}